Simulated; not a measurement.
{"formula": "FeNiRh4", "space_group": "Pmmm", "property": "band gap", "method": {"name": "HSE06, without phonons or spin–orbit coupling", "program": "dft", "known_error": "In our tests HSE06 closed several narrow gaps, of up to 0.3 eV, and an optical one of 0.75 eV. A zero can also be false where the real crystal has a lower symmetry."}, "notes": ["The remaining notes are on the crystal's structure and ground state.", "r²SCAN puts the magnetic metals Cr, Fe and Co too low in energy beside many of their compounds, so one that has been made can seem unstable, most of all where that element is among its competing phases.", "r²SCAN can give a metal moments that are too large, or that the real one lacks, and can choose the wrong order."], "caution": "The crystal's structure or ground state is in some doubt; see the notes after the results.", "structure": {"cell": {"a": 2.688, "b": 3.672, "c": 7.956}, "sites": [["Fe", "1a", 0, 0, 0], ["Ni", "1h", 0.5, 0.5, 0.5], ["Rh", "2q", 0, 0, 0.3378], ["Rh", "2t", 0.5, 0.5, 0.1665]], "relaxed_in": "r²SCAN", "starting_structure": "a calculated one from the Alexandria database"}, "values": {"band_gap_eV": 0.0}, "ground_state": {"method": "r²SCAN", "program": "dft", "energy_above_hull_meV_per_atom": 88, "band_gap_eV": 0.0, "magnetic_order": "ferrimagnetic"}, "notes_on_the_results": {"notes": ["Neither spin has a gap at the Fermi level in HSE06.", "The remaining notes are on the crystal's structure and ground state.", "In its magnetic order, a distortion shifts atoms by up to 0.01 Å, which is averaged out in the structure that is given."]}, "run_times": {"this_property": ["HSE06 single point with band energies (24 atoms, 48 k-points, bands at 8 k-points, spin-polarised): 4.7 min on 32 vCPUs (AMD EPYC).", "HSE06 single point (24 atoms, 48 k-points, spin-polarised): 5.6 min on 16 vCPUs (AMD EPYC).", "Together these used 4.0 vCPU-hours."]}}